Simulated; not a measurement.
{"formula": "MoN", "space_group": "P6_3mc", "property": "relaxed structure and ground state", "method": {"name": "PBE0", "program": "dft", "in_general": "The crystal is relaxed with density functional theory in a plane-wave PAW code, using PBE0, a hybrid functional with a quarter of exact exchange, with spin. DFT starts from a learned potential's guess (PET-MAD or PET-OMat) where that lies near the starting structure, and from the starting structure too where the guess goes far. A few collinear magnetic orders are tried wherever a moment survives, and the relaxation keeps the starting symmetry unless such an order lowers it. All this is at 0 K, for perfectly ordered crystals, without zero-point energy, spin–orbit coupling, a Hubbard U or long-range dispersion forces. Here r²SCAN relaxes each crystal first and searches its magnetic orders. PBE0 then relaxes it again on a coarser k-mesh, and its energy is corrected to the usual mesh by the change that r²SCAN shows between the two. In HSE06, where we tested it, that leaves an error of about 2 meV per atom in an insulator, and up to 20 in a metal. Where both functionals give a crystal no moments and a gap of over 0.15 eV, and r²SCAN shows that the coarser mesh displaces its structure, that is corrected in the same way."}, "notes": ["PBE0 began from r²SCAN's result, and ran on a coarser k-mesh. Its energy is corrected to the usual mesh by the change that r²SCAN shows between the two, which in a metal leaves it uncertain by 5 to 20 meV per atom."], "structure": {"cell": {"a": 5.695, "c": 5.602}, "sites": [["Mo", "2a", 0, 0, 0], ["Mo", "6c", 0.485, 0.515, 0.0046], ["N", "2b", "1/3", "2/3", 0.7298], ["N", "6c", 0.1667, 0.8333, 0.2606]], "relaxed_in": "PBE0", "starting_structure": "a measured one from the Crystallography Open Database", "before_relaxation": {"space_group": "P6_3mc", "cell": {"a": 5.737, "c": 5.619}, "sites": [["Mo", "2a", 0, 0, 0], ["Mo", "6c", 0.4885, 0.5115, 0], ["N", "2b", "1/3", "2/3", 0.73], ["N", "6c", 0.1676, 0.8324, 0.2575]]}}, "values": {"volume_Å3_per_atom": 9.83, "density_g_per_cm3": 9.28, "formation_energy_eV_per_atom": -0.392, "band_gap_eV": 0.0, "magnetic_order": "none"}, "measured": ["Measured at an unlisted temperature: a = 5.737 Å and c = 5.619 Å (Bull et al., Journal of Solid State Chemistry 177, 1488, 2004; COD 1532798). The relaxed volume is 1.8% smaller. In the measured cell, the relaxed fractional coordinates put every atom within 0.04 Å of its measured place."], "notes_on_the_results": {"notes": ["Relaxed MoN: space group P6_3mc, 16 atoms in the primitive cell, 9.83 Å³ per atom, 9.28 g/cm³", "Neighbours: Mo1 has 6 N (3 at 2.12 and 3 at 2.20 Å) and 8 Mo (2 at 2.80 and 6 at 2.85 Å) [MoN₆ octahedron, angles 81 to 97°]. Mo2 has 6 N at 2.13 to 2.20 Å and 8 Mo at 2.59 to 3.10 Å [MoN₆ octahedron, angles 81 to 105°]. N1 has 6 Mo (3 at 2.15 and 3 at 2.19 Å). N2 has 6 Mo (1 at 2.12, 2 at 2.13 and 3 at 2.20 Å).", "Formation energy: −0.392 eV per atom, from bcc Mo (space group Im-3m) and N₂ molecules.", "Magnetism: no moments. No lower state with moments came from a search in r²SCAN, or from a start with high spins in PBE0. PBE0 wasn't started with opposed spins, with which it often opens a gap in a salt whose d levels are partly filled. So such a state may lie lower.", "r²SCAN had relaxed the crystal to 10.04 Å³ per atom.", "Band gap (PBE0): none, so it is a metal."]}, "run_times": {"this_calculation": ["r²SCAN single point, 8 runs (16 atoms): from 6 s (252 k-points, light settings) to 28 s (9×9×9 k-mesh) on 4 vCPUs, summing to 2.2 min.", "r²SCAN relaxation (16 atoms, 7×7×7 k-mesh, 8 steps): 8 s on 16 vCPUs (AMD EPYC 9R45).", "r²SCAN relaxation (16 atoms, 9×9×9 k-mesh, 8 steps): 49 s on 4 vCPUs (Intel Xeon 6975P-C).", "r²SCAN+U single point, 4 runs (16 atoms, spin-polarised): from 27 s (4×4×4 k-mesh) to 74 s (252 k-points, light settings) on 4 vCPUs (AMD EPYC), summing to 3.5 min.", "r²SCAN+U single point, 3 runs (32 atoms, spin-polarised, light settings): from 78 s (126 k-points) to 13 min (144 k-points) on 16 vCPUs, summing to 18 min.", "r²SCAN+U single point, 10 runs (16 atoms): from 8 s (252 k-points, light settings) to 22 s (252 k-points, spin-polarised, light settings) on 4 vCPUs (AMD EPYC), summing to 2.4 min.", "r²SCAN+U single point, 3 runs (spin-polarised): from 20 s (32 atoms, 144 k-points, light settings) to 63 s (16 atoms, 9×9×9 k-mesh) on 16 vCPUs (AMD EPYC), summing to 1.9 min.", "r²SCAN+U search for the lowest filling of the orbitals (16 atoms, 3×3×3 k-mesh, spin-polarised, light settings): 2.0 min on 4 vCPUs (AMD EPYC).", "PBE0 single point, 4 runs (16 atoms, 5×5×5 k-mesh): from 2.4 min to 34 min (spin-polarised) on 16 vCPUs, summing to 56 min.", "PBEsol+U single point (16 atoms, 3×3×3 k-mesh, spin-polarised): 8 s on 4 vCPUs (AMD EPYC).", "PBEsol+U search for the lowest filling of the orbitals (16 atoms, 3×3×3 k-mesh, spin-polarised, light settings): 2.2 min on 4 vCPUs (AMD EPYC).", "PBEsol+U single point, 5 runs (16 atoms, 3×3×3 k-mesh, spin-polarised): 8 to 16 s each on 4 vCPUs (AMD EPYC), summing to 65 s.", "PBE0 relaxation, 3 runs (16 atoms, 5×5×5 k-mesh, 8 steps): from 7.7 min to 20 min (spin-polarised) on 16 vCPUs, summing to 44 min.", "Together these used 33 vCPU-hours."]}}